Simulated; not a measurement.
{"formula": "RbScIn2Br6", "space_group": "R-3", "property": "Bader charges", "method": {"name": "r²SCAN+rVV10, with Bader's analysis of the density", "program": "our DFT code", "known_error": "In our tests on over 100 crystals, our DFT code's and VASP's mean charges of an element differed by 0.01 e in the median, and by about 0.3 e at most, in perchlorates, where our DFT code's match a calculation with all the electrons."}, "notes": ["A Bader charge is not an oxidation state: in a salt it's usually smaller, and in an alloy it also counts how the atoms share the space.", "Our own script averages the atoms' charges, and gives any maximum of the density on a bond between two like atoms of a non-metal or metalloid to those atoms.", "The remaining notes are on the crystal's structure and ground state.", "The gap of a halide in r²SCAN+rVV10 is typically 25 to 35% too narrow, by our tests."], "values": {"mean_charges_e": {"Rb": 0.85, "Sc": 1.92, "In": 0.73, "Br": -0.71}, "mean_basin_volumes_Å3": {"Rb": 29.2, "Sc": 10.2, "In": 36.1, "Br": 38.9}}, "structure": {"cell": {"a": 8.526, "c": 16.943}, "sites": [["Rb", "3a", 0, 0, 0], ["Sc", "3b", 0, 0, 0.5], ["In", "6c", 0, 0, 0.2707], ["Br", "18f", 0.0307, 0.2646, 0.5917]], "relaxed_in": "r²SCAN+rVV10", "starting_structure": "a calculated one from the Alexandria database"}, "ground_state": {"method": "r²SCAN+rVV10", "program": "our DFT code", "energy_above_hull_meV_per_atom": 43, "magnetic_order": "none"}, "notes_on_the_results": {"notes": ["The basins leave out 3% of the cell, where the density is under 0.001 electrons per bohr³.", "The remaining notes are on the crystal's structure and ground state.", "The crystal's relaxation began in space group R3 with 10 atoms in the primitive cell, and ended within 0.03 Å of the higher symmetry of space group R-3."]}, "run_times": {"this_property": ["Our DFT code, r²SCAN+rVV10 single point with Bader charges (10 atoms, 5×5×5 k-mesh): 42 s on 4 vCPUs (Intel Xeon)."]}}